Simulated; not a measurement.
{"step": "In–O + H₂O → In–OH + H–O", "site": "one of the stack's own In–O bonds", "place": "0.4 Å into the amorphous SiO₂ from interface 1, amorphous InGaZnO₄ under amorphous SiO₂", "stack": "amorphous SiO₂ on amorphous InGaZnO₄ (model 2)", "series": ["the reactions of one bond (at In36–O87, one of the stack's own In–O bonds) in a stack of amorphous SiO₂ on amorphous InGaZnO₄ (model 2), by the reagent", "the step X–Y + H₂O → X–OH + H–Y (X and Y are the bond's own atoms), at the bonds of one interface in a stack of amorphous SiO₂ on amorphous InGaZnO₄ (model 2), at interface 1, amorphous InGaZnO₄ under amorphous SiO₂"], "model": "The clean cell has 245 atoms and is 11.0 × 11.0 Å in the plane. It repeats 14 Å of amorphous InGaZnO₄ and 13 Å of amorphous SiO₂, with no vacuum. The periodic stack has 14 Å of amorphous InGaZnO₄ and 13 Å of amorphous SiO₂, with two abrupt interfaces and no hydrogen. Both glasses were melted and quenched together, with walls to keep their cations from mixing, on the learned potential NEP89, and then annealed on the learned potential PET-MAD, while a restraint kept the layers from polarising along the normal. This one was chosen from 8 that r²SCAN relaxed, by their energies, gaps, built-in fields and odd coordinations. r²SCAN aged it by keeping whichever of 280 local disturbances lowered it, and relaxed its atoms and its period at a fixed area. It is one model of many possible local structures.", "method": "Plane-wave PAW DFT in our DFT code, with waves that fade out about a cutoff of 510 eV and end at 561, the one k-point (¼, ¼, ¼) and 0.01 eV of Gaussian smearing. A model of springs sketched routes for this step, with its possible partners and the sides from which they meet. PET-MAD and another learned potential followed those, and proposed 2 routes. The meta-GGA r²SCAN took a single point at each one's top, and relaxed the ends of each, with all atoms free in a fixed lattice. It ran a climbing-image nudged elastic band of five inner images on 2 of them, and the one with about the lowest top is given, with a preference for the named bonds and for low ends. The screened hybrid HSE06 then relaxed that route's ends and band again. The values in the double range-separated hybrid HISS are single points on HSE06's structures. The values in r²SCAN+rVV10 and the GGA RPBE are single points on r²SCAN's structures. The periodic images of each stage's fitted dipole are removed by this study's own model of layered dielectrics. Every functional's start, top and end were solved with a search for lower electronic states. This is one step at one site of one model, and another mechanism can be lower. The energies have no vibrations, tunnelling or temperature.", "known_errors": "Against 10 measured activation energies of H₂'s reaction with dangling bonds and of the H's loss, with zero-point terms, HSE06 was 0.35 eV off on average (16% of their size). That missed our marks, but beat predicting no change between like cases. The others' mean misses were: HISS 0.36 eV (17%), r²SCAN 0.39 eV (18%). At the Si and Ge of a channel, its barriers counted from H₂ in the gas were on average 0.33 eV too low (21%), and its energies to free an H atom 0.48 eV too high (18%). Some of the measured barriers count from H₂ dissolved in the oxide, which could move that first error by 0.1 eV (6%) either way. Those are all in Si, SiGe, SiC or SiO₂, and no other material's, passivant's or step's energy was checked. In 162 cases drawn at random, a wider search from another seed found a top over 0.1 eV lower in r²SCAN for 11, by up to 1.05 eV (65% of its barrier). In 124 cases, VASP's r²SCAN barrier on the same structures differed by 0.01 eV on average (0.9%).", "notes": ["In HSE06 and r²SCAN the step between the relaxed ends differs from its name, as Si149–O246 also forms.", "In HSE06 and r²SCAN the program warned that an end may lie above its minimum, which would make the barrier from it too low.", "In HSE06 an atom over 5 Å away moves by over 0.4 Å between the ends, so the energies may include a change in the stack itself.", "In r²SCAN the path dips at least 0.06 eV under its end on that side of the top, so the barrier from that dip is higher.", "The two paths differ in whether In28–O207 and In36–O134 change, so some of the functionals' spread may come from that.", "HSE06's start relaxed to another structure than r²SCAN's, with an atom over 0.7 Å away, so their reaction energies and the barriers from there can't be compared."], "conventions": "The reaction energy is the end's less the start's. Each is this route's own local minimum, with the reactants or the products side by side, and their lowest form can lie well under it. Atoms keep their numbers in the clean stack, but for added ones and the site's own H, which follow those, and z runs across the layers. Each near atom is given in one periodic image, so a bond may cross the cell's edge. An IAO charge is an atom's charge in our DFT code's intrinsic atomic orbitals.", "bonds_in_HSE06": {"broken": ["In28–O134", "O246–H248"], "formed": ["In28–O207", "In36–O134", "O87–H248", "Si149–O246"]}, "reverse_barrier_eV": {"HSE06": 0.2, "HISS": 0.27, "r²SCAN": 0.12, "r²SCAN+rVV10": 0.12, "RPBE": 0.09}, "eV over the neutral site alone and H₂O in the gas": {"start": {"HSE06": -0.19, "HISS": -0.24, "r²SCAN": 0.26, "r²SCAN+rVV10": 0.02, "RPBE": 1.11}, "top": {"HSE06": 2.08, "HISS": 2.18, "r²SCAN": 1.72, "r²SCAN+rVV10": 1.47, "RPBE": 2.42}, "end": {"HSE06": 1.89, "HISS": 1.91, "r²SCAN": 1.59, "r²SCAN+rVV10": 1.35, "RPBE": 2.33}}, "agreement_of_the_functionals": "The hybrids' path and the others' join different structures, so their values can't be compared.", "paths": {"HSE06": {"distance_along_it_angstrom": [0.0, 1.38, 2.85, 4.08, 5.43, 6.84, 6.95], "uncorrected_energy_eV": [0.0, 0.34, 0.79, 0.94, 2.28, 2.09, 2.09], "lengths_angstrom": {"In28–O134": [2.05, 2.09, 2.23, 2.3, 2.38, 3.14, 3.13], "In28–O207": [3.56, 3.26, 2.64, 2.44, 2.36, 2.27, 2.27], "In36–O134": [3.32, 2.71, 2.29, 2.21, 2.19, 2.08, 2.08], "In36–O246": [2.19, 2.24, 2.31, 2.26, 2.11, 2.14, 2.14], "O87–H248": [2.67, 2.34, 2.27, 1.86, 1.0, 0.97, 0.97], "Si149–O246": [3.54, 3.22, 3.02, 2.74, 2.14, 1.79, 1.79], "O246–H248": [0.97, 0.97, 0.97, 0.97, 1.76, 2.42, 2.39]}}, "r²SCAN": {"distance_along_it_angstrom": [0.0, 0.86, 1.65, 2.49, 3.7, 4.93, 6.07], "uncorrected_energy_eV": [0.0, 0.11, 0.72, 1.46, 1.34, 1.28, 1.34], "lengths_angstrom": {"In28–O134": [2.26, 2.27, 2.28, 2.31, 2.93, 3.04, 3.04], "In36–O246": [2.34, 2.28, 2.16, 2.11, 2.15, 2.14, 2.15], "O87–H248": [2.25, 1.92, 1.37, 1.0, 0.98, 0.97, 0.98], "Si149–O246": [2.94, 2.75, 2.53, 2.18, 1.81, 1.78, 1.8], "O246–H248": [0.97, 0.97, 1.08, 1.84, 2.37, 3.09, 2.38]}}}, "hydrogen's_vibrations_in_r²SCAN": {"moving_atoms_with_all_others_held": ["H248"], "harmonic_modes_per_cm": {"start": [560, 1156, 3528], "top": [451, 1258, 3151], "end": [654, 1112, 3449]}, "note": "The top's unstable mode needs atoms that are held here, so it isn't among these, and the top's zero-point term keeps a mode too many.", "zero_point_energy_to_add_eV": {"barrier": {"H": -0.024, "D": -0.017}, "reverse_barrier": {"H": -0.022, "D": -0.016}, "reaction_energy": {"H": -0.002, "D": -0.001}}}, "electrons_in_HSE06": {"gap of amorphous InGaZnO₄, eV": 2.62, "start": {"iao_charges": {"O246": -0.68, "H247": 0.4, "H248": 0.42, "In36": 1.31, "O87": -0.91}}, "top": {"iao_charges": {"O246": -0.82, "H247": 0.39, "H248": 0.43, "In36": 1.29, "O87": -0.74}}, "end": {"iao_charges": {"O246": -0.79, "H247": 0.39, "H248": 0.43, "In36": 1.31, "O87": -0.73}}}, "ends_in_HSE06": {"start": [{"atom": "O246", "bonds_angstrom": {"H248": 0.97, "H247": 0.991, "In36": 2.193}, "bond_angles_degrees": [101.8, 110.0, 122.6]}, {"atom": "H247", "bonds_angstrom": {"O246": 0.991}}, {"atom": "H248", "bonds_angstrom": {"O246": 0.97}}, {"atom": "In36", "bonds_angstrom": {"O120": 2.052, "O221": 2.076, "O192": 2.082, "O233": 2.129, "O246": 2.193}}, {"atom": "O87", "bonds_angstrom": {"Si158": 1.593, "Si149": 1.608}, "bond_angles_degrees": [132.0]}], "end": [{"atom": "O246", "bonds_angstrom": {"H247": 0.96, "Si149": 1.793, "In36": 2.142}, "bond_angles_degrees": [108.4, 121.6, 125.0]}, {"atom": "H247", "bonds_angstrom": {"O246": 0.96}}, {"atom": "H248", "bonds_angstrom": {"O87": 0.972}}, {"atom": "In36", "bonds_angstrom": {"O134": 2.084, "O221": 2.092, "O246": 2.142, "O233": 2.178, "O120": 2.188, "O192": 2.306}}, {"atom": "O87", "bonds_angstrom": {"H248": 0.972, "Si158": 1.699, "Si149": 1.777}, "bond_angles_degrees": [110.7, 112.0, 115.5]}]}, "near_atoms_in_HSE06_angstrom": {"start": {"H248": [0.09, 1.69, 0.14], "O87": [-0.64, -0.77, -0.61], "O246": [0.16, 2.4, -0.51], "Si149": [-2.15, -0.26, -0.83], "O140": [0.53, 0.74, 1.97], "Si158": [0.53, -1.11, -1.63], "H247": [0.91, 3.01, -0.26], "O104": [-2.32, 0.83, 0.35], "O128": [1.59, -1.87, -0.72], "O192": [1.31, 0.14, -2.27], "Si172": [-0.26, -0.02, 3.18], "O205": [-3.16, -1.49, -0.62], "O90": [-2.24, 0.41, -2.29], "In36": [0.55, 2.04, -2.63], "Si143": [1.87, 1.65, 2.29], "O193": [2.68, 1.66, 0.91], "O203": [-1.23, -1.29, 2.88], "O99": [0.01, -1.96, -2.94], "O134": [2.43, 3.75, -0.49], "Si156": [-3.44, 1.98, 0.17], "Si168": [3.45, 2.57, -0.15], "O210": [-2.13, -3.78, 0.11], "O177": [-2.92, 3.06, -0.91], "O116": [1.35, 3.08, 2.83], "O221": [0.57, 1.11, -4.49], "O233": [-1.04, 3.43, -2.9], "Si157": [-2.07, 4.11, -1.81], "O204": [-1.24, 5.01, -0.72], "O120": [1.98, 3.44, -3.1], "O207": [4.8, 3.28, 0.42], "In28": [2.88, 5.0, -2.04]}, "top, those over 0.1 Å from the start": {"H248": [0.0, 0.0, 0.0], "O87": [-0.4, -0.74, -0.53], "O246": [-0.32, 1.54, -0.8], "Si149": [-1.82, 0.04, -1.11], "Si158": [0.77, -1.24, -1.65], "H247": [-0.47, 2.28, -0.21], "O104": [-2.49, 0.62, 0.23], "O128": [1.55, -2.1, -0.57], "O192": [1.59, -0.03, -2.25], "O205": [-2.66, -1.36, -1.3], "O90": [-1.91, 0.68, -2.57], "In36": [0.81, 2.16, -2.47], "O193": [2.76, 1.78, 1.05], "O134": [1.75, 3.29, -0.85], "Si168": [3.05, 2.57, -0.3], "O210": [-2.11, -3.61, 0.03], "O177": [-2.83, 2.95, -0.99], "O116": [1.23, 3.08, 2.85], "O221": [0.77, 1.21, -4.35], "O233": [-0.85, 3.57, -2.83], "O204": [-1.4, 5.02, -0.63], "O120": [2.38, 3.39, -3.24], "O207": [4.03, 3.91, -0.11], "In28": [3.07, 4.88, -2.03]}, "end, those over 0.1 Å from the start": {"H248": [-0.06, -0.53, 0.31], "O87": [-0.45, -0.89, -0.5], "O246": [-0.61, 1.45, -0.92], "Si149": [-1.79, 0.11, -1.1], "O140": [0.6, 0.66, 1.99], "Si158": [0.75, -1.27, -1.63], "H247": [-0.24, 1.68, -0.06], "O104": [-2.57, 0.58, 0.24], "O128": [1.59, -2.11, -0.57], "O192": [1.55, -0.04, -2.23], "O205": [-2.65, -1.32, -1.33], "O90": [-1.92, 0.64, -2.63], "In36": [0.75, 2.11, -2.44], "O193": [2.97, 1.79, 1.17], "O99": [0.06, -2.04, -2.87], "O134": [1.51, 2.86, -0.65], "Si168": [2.98, 2.49, -0.28], "O210": [-2.05, -3.59, 0.0], "O177": [-2.92, 2.93, -1.03], "O221": [0.83, 1.22, -4.33], "O233": [-0.86, 3.53, -2.83], "O204": [-1.43, 5.0, -0.63], "O120": [2.36, 3.46, -3.03], "O207": [3.83, 3.96, -0.16], "In28": [3.28, 5.0, -2.1]}}, "other_routes_in_r²SCAN": ["Its top lies 0.29 eV over the given one's, and in it O134–H248 also forms, Si157–O246 also forms and O87–H248 doesn't change as named."], "run_times": ["r²SCAN relaxation in our DFT code (245 atoms): 64 s on 16 vCPUs (AMD EPYC).", "r²SCAN single point with a search for lower states in our DFT code, 4 runs (245 to 248 atoms): 119 to 284 s each on 16 vCPUs (AMD EPYC, Intel Xeon).", "sketches of the reaction's routes from a model of springs: 5 s on 2 vCPUs (AMD EPYC).", "searches for saddles and their ends with a learned potential, and not DFT (248 atoms): 54 s on one shared H100.", "r²SCAN single point in our DFT code, 2 runs (248 atoms): 64 to 72 s each on 16 vCPUs (Intel Xeon).", "r²SCAN relaxation of a reaction's end in our DFT code, 4 runs (248 atoms): 159 to 414 s each on 16 vCPUs (AMD EPYC, Intel Xeon).", "search of the reaction's routes with the learned potential PET-MAD (248 atoms): 747 s on 16 vCPUs (Intel Xeon).", "r²SCAN elastic band in our DFT code, 2 runs (248 atoms): 1,299 to 1,772 s each on 16 vCPUs (AMD EPYC, Intel Xeon).", "HSE06 relaxation in our DFT code (245 atoms): 499 s on 16 vCPUs (AMD EPYC).", "HSE06 single point with a search for lower states in our DFT code, 4 runs (245 to 248 atoms): 34 to 41 s each on one H200.", "HSE06 relaxation of a reaction's end in our DFT code, 2 runs (248 atoms): 25 to 37 s each on one H200.", "HSE06 elastic band in our DFT code (248 atoms): 109 s on one H200.", "HISS single point with a search for lower states in our DFT code, 4 runs (245 to 248 atoms): 52 to 61 s each on one H200.", "RPBE single point with a search for lower states in our DFT code, 4 runs (245 to 248 atoms): 85 to 204 s each on 16 vCPUs (AMD EPYC, Intel Xeon).", "r²SCAN+rVV10 single point with a search for lower states in our DFT code, 4 runs (245 to 248 atoms): 113 to 205 s each on 16 vCPUs (AMD EPYC).", "r²SCAN displacements of hydrogen in our DFT code, 3 runs (248 atoms): 246 to 393 s each on 16 vCPUs (Intel Xeon)."]}